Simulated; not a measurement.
{"formula": "Zn3(BO3)(PO4)", "space_group": "Cm", "property": "quasiparticle band gap", "method": {"name": "G₀W₀ from r²SCAN with the DFT code's correction for the incomplete basis and the self-energy's off-diagonal terms, without phonons or spin–orbit coupling, but for the values that name the coupling", "program": "The DFT code, with the basis correction and the off-diagonal terms from", "known_error": "In our tests on 8 compounds of Zn, G₀W₀ from r²SCAN with the basis correction and the self-energy's diagonal alone missed 4 measured band gaps by 0.3 eV on average (by 11% in the median) and by 0.6 at worst, and was too wide in 3 and too narrow in 1. It lay from 0.13 eV below to 1.20 eV above the 4 measured optical gaps, which excitons can lower, and differed from them by 18% in the median. Spin–orbit coupling was included in those tests. This record also has the off-diagonal terms, which usually narrow the gaps of Zn's oxides. With them and with spin–orbit coupling, in 3 compounds of Zn, G₀W₀ from r²SCAN missed 3 measured band gaps by 0.2 eV on average (by 9% in the median) and by 0.3 at worst, and was too wide in 2 and too narrow in 1."}, "notes": ["For the gap with spin–orbit coupling, each band edge is moved as the coupling moves it in r²SCAN.", "Excitons absorb light below this gap: by some tens of meV in a covalent semiconductor, by up to several tenths of an eV in an oxide, and by 1 to 4 eV where molecular ions or separate groups, such as NO₂⁻ or VO₄³⁻, hold them.", "Coordinates of k are in the reciprocal axes of the conventional cell."], "values": {"band_gap_eV": 6.5, "gap_type": "indirect", "valence_top_at": "near k = (0.29, 0, 0.25)", "conduction_bottom_at": "Γ", "least_direct_gap_eV": 6.6, "least_direct_gap_at": "Γ", "numerical_error_eV": 0.25, "quasiparticle_weight_at_valence_top": 0.8, "quasiparticle_weight_at_conduction_bottom": 0.85, "gap_between_the_same_states_in_r²SCAN_eV": 3.95, "gap_between_the_same_states_with_bare_exchange_eV": 14.5, "band_gap_with_spin_orbit_eV": 6.5, "least_direct_gap_with_spin_orbit_eV": 6.6}, "structure": {"cell": {"a": 9.727, "b": 12.738, "c": 4.891, "beta": 119.86}, "sites": [["Zn", "4b", 0, 0.1089, 0], ["Zn", "4b", 0.02, 0.363, 0.9976], ["Zn", "4b", 0.1911, 0.2493, 0.6926], ["B", "4b", 0.3603, 0.287, 0.3623], ["P", "2a", 0.1953, 0, 0.6937], ["P", "2a", 0.6498, 0, 0.6013], ["O", "2a", 0.0482, 0, 0.3604], ["O", "2a", 0.1471, 0, 0.95], ["O", "2a", 0.5678, 0, 0.2373], ["O", "2a", 0.8303, 0, 0.7387], ["O", "4b", 0.0996, 0.4003, 0.7034], ["O", "4b", 0.2087, 0.2825, 0.3156], ["O", "4b", 0.2918, 0.1005, 0.7286], ["O", "4b", 0.3864, 0.2798, 0.1091], ["O", "4b", 0.4886, 0.294, 0.6638]], "relaxed_in": "r²SCAN", "starting_structure": "a measured one from the Crystallography Open Database"}, "ground_state": {"method": "r²SCAN", "program": "dft", "energy_above_hull_meV_per_atom": 5, "band_gap_eV": 3.95, "magnetic_order": "none"}, "notes_on_the_results": {"notes": ["On 24 k-points, with the screening and the empty bands cut off at 100 eV, G₀W₀'s gap is an unconverged 6.02 eV between the two states that form the edges with the basis correction, but before the bands mix. Extrapolating the mesh, from 12 and 24 points, changes that by −0.01 eV. The DFT code's own correction for the incomplete basis, taken from two further runs on that finer mesh, one without it and one with it and with the program's own choice of bands and screening cutoff, changes it by +0.61 eV. The self-energy's off-diagonal terms, which let the bands mix, are from one more run on that mesh, and change the gap by −0.11 eV. An edge lies between the mesh's points, where the correction is interpolated. The numerical error is about ±0.25 eV, mostly from the basis. The basis's share of that error isn't measured for this crystal, but is taken as 40% of the correction, and at least 0.25 eV. That of the mixing isn't estimated, and is left out.", "Where r²SCAN mixes Zn's filled 3d levels into the valence top, the off-diagonal terms can undo part of that and raise the top, though no second code has checked by how much.", "The weights Z, the gaps between the same states and any remark on the bands' order are for the states before they mix.", "The compact d levels of Zn converge very slowly with the basis in GW, so where they form a band edge, the gap rests on the DFT code's correction for that basis, and may be off by a few tenths of an eV. Its accuracy isn't established for Zn, where the error may be larger.", "Spin–orbit coupling changes r²SCAN's gap by under 0.02 eV.", "The quasiparticle equation is linearised, but for the off-diagonal terms' effect, which is the difference between its roots with and without them. The weights Z are from the runs without the basis correction.", "The DFT code gives the quasiparticle levels and their correction for the basis, and our own scripts extrapolate them in k-points and interpolate them onto a denser mesh of k-points."]}, "run_times": {"this_property": ["G₀W₀@r²SCAN quasiparticle energies with their ground state (24 atoms, 12 k-points, 683 bands, 100 eV screening cutoff): 56 s on 4 vCPUs (AMD EPYC).", "G₀W₀@r²SCAN quasiparticle energies with their ground state (24 atoms, 24 k-points, 683 bands, 100 eV screening cutoff): 42 s on 16 vCPUs (AMD EPYC).", "r²SCAN single point with band energies, 2 runs (24 atoms, 45 k-points): 16 s (bands at 2 k-points) and 21 s (bands at 9 k-points) on 4 vCPUs (AMD EPYC).", "G₀W₀@r²SCAN quasiparticle energies without the basis correction, with their ground state (24 atoms, 24 k-points, 683 bands, 100 eV screening cutoff): 4.5 min on 4 vCPUs (Intel Xeon).", "G₀W₀@r²SCAN quasiparticle energies with the basis correction, with their ground state (24 atoms, 24 k-points, 441 bands, 100 eV screening cutoff): 5.2 min on 4 vCPUs (Intel Xeon).", "G₀W₀@r²SCAN quasiparticle energies with the basis correction and off-diagonal terms, with their ground state (24 atoms, 24 k-points, 441 bands, 100 eV screening cutoff): 3.1 min on 4 vCPUs (Intel Xeon).", "r²SCAN+SOC single point with band energies (24 atoms, 45 k-points, with a search for the band edges over many further k-points): 26 s on 16 vCPUs (AMD EPYC).", "Together these used 76 vCPU-minutes."]}}